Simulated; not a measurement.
{"formula": "Zr10AlSnSb4", "space_group": "I422", "property": "optical response and colour of a metal", "method": {"name": "r²SCAN", "program": "dft", "known_error": "In our tests on 21 metals, its reflectance near 633 nm missed the measured one by 4 percentage points in the median, but by 19 to 28 in copper, TiN and AuAl₂, and in an earlier test by 38 in VN."}, "notes": ["The spectrum is that of independent particles, without local fields or spin–orbit coupling. The free electrons' damping isn't calculated, but taken as 0.1 eV. The transitions between bands are smeared by 0.1 eV, and their lifetimes, which would smooth peaks and dips, are left out.", "A reflectance is a flat surface's at normal incidence, and the colour is that of its mirror reflection in daylight. They and ε are means over polarisations. The film is free-standing and has that mean ε, and the sunlight is AM1.5G. The sphere is far smaller than the wavelength, and a value for a range is a mean over photon energy. The dip is the lowest clear local minimum from 390 to 750 nm, and its place is only rough.", "The lowest plasmon is taken as the first energy at which ε₁ rises through zero with an ε₂ under 2, or under 5 if that zero is sharp. The strongest peak of energy loss can lie far higher. Over 8 eV ε₁ often grazes zero, so the plasmon can be many eV wide, and another zero could have counted. Its energy hasn't been tested against measurement."], "values": {"unscreened_plasma_energy_of_free_electrons_eV": 2.52, "least_unscreened_plasma_energy_over_polarisations_eV": 1.65, "polarisation_of_plasmon_and_onset": "along c", "lowest_plasmon_eV": 17.05, "interband_onset_eV": null, "reflectance_percent": {"450 nm": 41, "550 nm": 44, "633 nm": 49, "650 nm": 49}, "permittivity_at_633_nm": {"ε1": 0.84, "ε2": 16}, "dip_in_reflectance": {"wavelength_nm": 430, "reflectance_percent": 39}, "interband_ε2": {"0.5 eV": 65, "0.75 eV": 44, "1 eV": 35, "1.25 eV": 25, "1.5 eV": 20, "2 eV": 15, "3 eV": 12, "5 eV": 9.6}, "colour_CIELAB": {"L*": 73, "a*": 2, "b*": 4, "C*": 5}, "sunlight_absorbed_by_an_opaque_piece_percent": 47, "daylight_through_a_10_nm_film_percent": 32, "width_of_hyperbolic_range_eV": 0.0, "absorption_of_a_small_sphere_in_water_um2_per_um3": {"400 to 700 nm": 16, "700 to 1350 nm": 6.2}, "mean_interband_ε2_from_800_to_2500_nm": 35}, "structure": {"cell": {"a": 11.191, "c": 5.595}, "sites": [["Zr", "4c", 0, 0.5, 0], ["Zr", "16k", 0.077, 0.2179, 0.2425], ["Al", "2a", 0, 0, 0], ["Sn", "2b", 0, 0, 0.5], ["Sb", "8j", 0.1631, 0.6631, 0.25]], "relaxed_in": "r²SCAN", "starting_structure": "a calculated one, made by putting other elements into a structure from the Materials Project or the Crystallography Open Database and relaxing it with the learned potential PET-OMat"}, "ground_state": {"method": "r²SCAN", "program": "dft", "energy_above_hull_meV_per_atom": 0, "magnetic_order": "none"}, "notes_on_the_results": {"notes": ["The free electrons' plasma energy is 2.52 eV (1.6 across c and 3.7 along c). The plasmon is given for light polarised along c, where the crystal conducts best. That polarisation's ε₁ first rises through zero at 1.76 eV, but with an ε₂ of 14 that is too damped to count as a plasmon. The lowest zero that is sharp, or has little loss, is the plasmon at 17.05 eV.", "For light polarised along c, the ε₂ of the transitions between bands is already over 1 at 0.3 eV, the lowest energy that is looked at, so no onset is given. A clear window, in which it stays under 1 just above the plasmon, is looked for only where the plasmon lies under 5 eV.", "At 633 nm, depending on the polarisation, it reflects 50% across c and 48% along c, a contrast of 2 points.", "The absorption of a small sphere of it in water has no strong, clear peak between 0.5 and 5 eV, but rises to 48 μm² per μm³ by 5 eV. The sphere's plasmon needs ε₁ near −3.5 and a small ε₂.", "From 4.40 eV to 5.86 eV, ε₁ is negative for one polarisation and positive for another, and that is the widest of several such stretches. But to count as hyperbolic it has to be larger in size than ε₂ in both, and no such range is 0.05 eV wide. Within that stretch it comes nearest at 4.89 eV, where ε is 1.4 + 9.8i across c and −1.4 + 10i along c."]}, "run_times": {"this_property": ["r²SCAN single point with independent-particle optics (16 atoms, 160 k-points, 80-point k-mesh for the optics, 248 bands, k·p interpolation between the k-points): 2.7 min on 4 vCPUs (AMD EPYC)."]}}